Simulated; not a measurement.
{"formula": "Co3RhAl4", "space_group": "P4/mmm", "property": "magnetic ordering temperature, exchange couplings and magnons", "method": {"name": "r²SCAN linear response, with a classical Monte Carlo", "program": "The DFT code and UppASD 6.0.2"}, "notes": ["The spins are turned slightly, with all the electrons free to relax, and the energy is mapped on E = −Σ J e·e over pairs of unit vectors, so a positive J favours parallel spins.", "The model leaves out anisotropy, which can hold a collinear order against a small gain.", "The Curie–Weiss temperature is much rougher than an ordering temperature, and can have the wrong sign where couplings compete.", "A coupling's neighbours are the number of such pairs that an atom of its first site has, on average.", "An element's sites are numbered as they come in the structure.", "The remaining notes are on the crystal's structure and ground state.", "r²SCAN puts the magnetic metals Cr, Fe and Co too low in energy beside many of their compounds, so one that has been made can seem unstable, most of all where that element is among its competing phases.", "r²SCAN can give a metal moments that are too large, or that the real one lacks, and can choose the wrong order."], "caution": "Some of these results are doubtful; see the notes after them.", "structure": {"cell": {"a": 2.887, "c": 11.376}, "sites": [["Co", "1a", 0, 0, 0], ["Co", "2g", 0, 0, 0.2441], ["Rh", "1b", 0, 0, 0.5], ["Al", "2h", 0.5, 0.5, 0.1219], ["Al", "2h", 0.5, 0.5, 0.3645]], "relaxed_in": "r²SCAN", "starting_structure": "a calculated one from the Alexandria database"}, "values": {"curie_temperature_K": null, "mean_field_temperature_K": null, "curie_weiss_temperature_K": -36, "model_keeps_the_order": false, "magnon_bandwidth_meV": null, "mean_spins_with_what_they_induce_μB": {"Co1": 0.46, "Co2": 0.36}, "chief_couplings": [{"pair": "Co1–Co2", "distance_Å": 2.78, "neighbours": 2, "spins": "opposed", "J_meV": 2.2}, {"pair": "Co1–Co2", "distance_Å": 4.01, "neighbours": 8, "spins": "opposed", "J_meV": -6.11}, {"pair": "Co1–Co1", "distance_Å": 2.89, "neighbours": 4, "spins": "parallel", "J_meV": 1.44}, {"pair": "Co1–Co1", "distance_Å": 4.08, "neighbours": 4, "spins": "parallel", "J_meV": -4.38}, {"pair": "Co1–Co1", "distance_Å": 5.77, "neighbours": 4, "spins": "parallel", "J_meV": 7.0}, {"pair": "Co1–Co1", "distance_Å": 8.66, "neighbours": 4, "spins": "parallel", "J_meV": 2.33}, {"pair": "Co2–Co2", "distance_Å": 2.89, "neighbours": 4, "spins": "parallel", "J_meV": 2.76}, {"pair": "Co2–Co2", "distance_Å": 4.08, "neighbours": 4, "spins": "parallel", "J_meV": -3.86}, {"pair": "Co2–Co2", "distance_Å": 5.77, "neighbours": 4, "spins": "parallel", "J_meV": 6.89}, {"pair": "Co2–Co2", "distance_Å": 6.5, "neighbours": 4, "spins": "parallel", "J_meV": -0.47}]}, "ground_state": {"method": "r²SCAN", "program": "dft", "energy_above_hull_meV_per_atom": 7, "magnetic_order": "ferrimagnetic", "kind_of_order_is_decided_in_this_method": false}, "notes_on_the_results": {"notes": ["In this calculation it is a metal.", "All of one atom's couplings add up to: Co1 +56.7, Co2 +45.3 meV. In such a sum each counts as positive where it favours this order. The model fades them out between 12 and 24 Å, and each sum is of the faded ones, though the chief couplings are given whole. In the model, parallel spins lie 28 meV per spin above this order, with the structure held.", "Cooled in UppASD, the model ends in a spiral or canted state, 5.2 meV per spin below this order. That gain is 17.4% of the cooled state's energy. In that state the Co1–Co2 pairs at 4.01 Å that are opposed in this order have a mean cosine of 0.00, and the Co2–Co2 pairs at 4.08 Å that are parallel in this order have a mean cosine of −1.00.", "In a classical Monte Carlo (UppASD) the cooled state orders at 162 K, against 231 K in mean field. Since that state isn't the collinear order that was calculated, neither of its temperatures is given as a value. Couplings from small turns may not hold so far from the calculated order, so they suggest only that turning some spins would lower it. In one direction its order has next to no stiffness, since its layers or chains are hardly coupled or since couplings cancel, and a lone layer or chain of such spins never quite orders. So the Monte Carlo's figure is only an estimate: the temperature at which the order spreads across the finite sample that was simulated, or across one of its layers. Whether and where the real crystal orders would depend on its anisotropy and on quantum fluctuations, which are left out. In a ferrimagnet the Curie–Weiss temperature describes only the susceptibility far above the transition, and says little about the transition itself.", "The response is on a k-mesh of 972 points, with a smearing of 0.1 eV.", "A metal's distant couplings converge slowly. In our test on 142 metals of up to 16 atoms, by the force theorem, a k-mesh 1.5 times as fine, with the couplings faded out by 36 Å, changed the mean-field temperature by a median 1%. It changed those stiffnesses and magnon speeds that we would give as values by a median 3%, and one in ten by over 14%, and it reversed the order's stability against small turns in 9 of the metals."]}, "run_times": {"this_property": ["r²SCAN single point (8 atoms, 196 k-points, spin-polarised, light settings): 10 s on 4 vCPUs (AMD EPYC).", "r²SCAN single point with exchange couplings (8 atoms, 972 k-points, spin-polarised): 20 min on 4 vCPUs (Intel Xeon).", "UppASD, classical Heisenberg Monte Carlo temperature scan with the model's ground state (3 spins and 2,800 couplings per cell, supercells of some thousands of spins): 14 min on 4 vCPUs (AMD EPYC).", "Together these used 2.3 vCPU-hours."]}}